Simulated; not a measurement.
{"what": "The passage of one Al atom through monolayer 1H-WSe₂ with a vacancy of one W and all its six Se neighbours.", "series": ["Metals through monolayer 1H-WSe₂ with a vacancy of one W and all its six Se neighbours (the metal changes)", "Al through openings in monolayer 1H-WSe₂ (the opening changes)"], "method": "Plane-wave PAW DFT in our DFT code, with a smooth cutoff about 450 eV, Gaussian smearing of 0.01 eV, a dipole correction and a search for lower electronic states at each minimum and top. Structures, and every value that names no other method, are from r²SCAN+rVV10 on Γ alone, at its own lattice constant. The values of HSE06+rVV10, rev-vdW-DF2, RPBE are single points at those structures, and not their own minima or saddles. HSE06's rVV10 has our DFT code's own fitted damping. RPBE has no dispersion. Each value under energies includes the change that r²SCAN+rVV10 gave on a Γ-centred 3×3 k-mesh. The periodic cell is neutral, with one guest, and the sheet free-standing, with no substrate, metal film or field. Energies are static, with no zero-point or thermal terms, and with collinear spin and no spin–orbit coupling.", "search": "The learned potential PET-MAD-S 1.6 proposed the structures: it dropped the atom on up to ten spots of each face (or of one, where they're alike) and put it at 16 random places in the sheet, all within 3.9 Å of the defect's middle. The minima and tops given here were then relaxed in r²SCAN+rVV10, with every atom free and the cell fixed, the tops by a climbing elastic band. The atom was also dropped into the widest channel in r²SCAN+rVV10 itself. The path is the lowest over all those hops, which may be joined through copies by symmetry. Hops that looked far lower than the highest weren't climbed. No path was tried on which the atom stays behind in place of one of the sheet's, so a lower route may exist.", "lab_check": "The barriers are unchecked, as we found no measured one for a metal's passage through a known opening. Against related measurements, mostly on supported sheets or bulk crystals, r²SCAN+rVV10 missed two of our marks. Taking a top under the free atom's energy plus 0.3 eV as passable, it gave 4 of 5 reported outcomes (3 of them inferred with DFT's help), but not the only one that was blocked, Au at bilayer silica. For K on graphene it gave a binding 46% (0.46 eV) stronger, and a height just over 7% lower, than those on graphite, against marks of 25% and 7%. It met our marks on 6 bond lengths in graphene's holes (1.2% off on average; 4 are EXAFS fits of N-doped carbon powders) and on adatoms' sites and magnetism (5 of 6 right, but not Co's site).", "known_errors": "The search can miss a lower path or minimum. A second one, with other random starts and twice the effort, moved 5 of 58 random cases' barriers by over 0.1 eV: one down by 0.4 eV (53%), and four up by 8 to 14%. Another learned potential led DFT to a barrier over 0.1 eV lower in 2 of 27 (by 4 to 5%), and to such a deeper minimum in 1 of 28 (by 7% of its binding). Cells about twice as large moved 10 barriers by 0.05 eV on average (1.5% of their mean, but 45% of the smallest), and their binding energies by up to 7%, though the cases that depend most on the k-mesh weren't among them. In 4 cases VASP, on the same structures, differed by up to 0.02 eV in the barrier (at most 8%) and up to 0.13 eV in the binding energy (29% of that one).", "definitions": "A minimum counts if the guest has pulled none of the sheet's atoms from its place and lies within 4.7 Å of the defect's axis, or else only where no other was found. A landing is the lowest such one that an atom dropped from that side relaxed into, which can lie within the sheet, or at which the proposed paths stopped at over 2.2 Å from the middle on that side, if the way from there has the same top. A barrier is the path's top over that landing, so it leaves out the energy to get away again afterwards. The binding energy is the free atom's and the empty sheet's, less that of the deepest minimum that counts, which needn't lie on the path. A height is over the sheet's middle plane, as that lies about the atom. The solid metal is fcc Al.", "empty_sheet": {"cell": "W26Se48", "unstrained_lattice_constant_A": 3.299, "faces_are_alike": true, "widest_straight_channel_radius_to_the_nuclei_A": 3.27, "cell_moment_muB": {"r²SCAN+rVV10": 0.0, "HSE06+rVV10": 0.0, "rev-vdW-DF2": 0.0, "RPBE": 0.0}, "highest_filled_and_lowest_empty_level_from_the_upper_vacuum_eV": {"r²SCAN+rVV10": [-5.24, -4.92], "HSE06+rVV10": [-5.53, -4.79]}, "about": "This is the lowest form that was found from starts near the plain cut. One whose atoms have hopped to other sites could be lower.", "largest_move_as_the_opening_relaxed_A": 0.46}, "free_atom_moment_muB": {"r²SCAN+rVV10": 1.0, "HSE06+rVV10": 1.0, "rev-vdW-DF2": 1.0, "RPBE": 1.0}, "outcome": "From above the atom relaxes as far as it does from below, so no barrier was found on the way in. What holds it back is the depth of its minimum. In r²SCAN+rVV10 the opening holds the atom 5.4 eV more tightly than the perfect sheet does, so getting away costs more than passing.", "energies": {"barrier_from_above_eV": {"r²SCAN+rVV10": 0.0}, "binding_energy_eV": {"r²SCAN+rVV10": 6.33, "HSE06+rVV10": 6.36, "rev-vdW-DF2": 5.98, "RPBE": 5.72}, "deepest_minimum_over_the_solid_metal_eV": {"r²SCAN+rVV10": -2.59}, "deepest_minimum_over_an_adatom_on_the_perfect_sheet_eV": {"r²SCAN+rVV10": -5.38, "HSE06+rVV10": -5.32, "rev-vdW-DF2": -5.09, "RPBE": -5.34}}, "agreement": {"binding_energy": "The 4 functionals span 0.64 eV (10% of r²SCAN+rVV10's value), and agree on the sign."}, "landing_from_above": {"height_A": 0.0, "nearest_neighbours_A": {"W": [3.02, 3.02, 3.03, 3.03, 3.03, 3.04]}, "guest_hirshfeld_moment_muB": 0.01, "guest_bader_charge_e": 0.55, "largest_move_of_a_sheet_atom_A": 0.3, "cell_moment_muB": {"r²SCAN+rVV10": 3.0, "HSE06+rVV10": 1.0, "rev-vdW-DF2": 3.0, "RPBE": 3.0}, "highest_filled_and_lowest_empty_level_from_the_upper_vacuum_eV": {"r²SCAN+rVV10": [-5.31, -5.22], "HSE06+rVV10": [-5.51, -5.06]}}, "structures": {"about": "Cartesian positions in Å, from r²SCAN+rVV10, of the guest and of 24 of the sheet's atoms about its way.", "cell": [[14.846, 8.572, 0.0], [-14.846, 8.572, 0.0], [0.0, 0.0, 17.0]], "empty": ["W 3.24 -0.38 0.00", "Se 4.90 -1.01 1.70", "Se 4.90 -1.01 -1.70", "Se -2.94 1.70 1.58", "Se -2.94 1.70 -1.58", "W -1.34 2.98 0.00", "Se -1.60 4.74 1.70", "Se -1.60 4.74 -1.70", "W 1.35 2.98 0.00", "Se 2.91 1.67 1.58", "Se 2.91 1.67 -1.58", "Se 1.60 4.74 1.71", "Se 1.60 4.74 -1.71", "W -1.91 -2.66 0.00", "Se 0.01 -3.35 1.58", "Se 0.01 -3.35 -1.58", "W 1.95 -2.62 0.00", "Se 3.32 -3.74 1.70", "Se 3.32 -3.74 -1.70", "Se -3.31 -3.75 1.71", "Se -3.31 -3.75 -1.71", "Se -4.90 -0.99 1.70", "Se -4.90 -0.99 -1.70", "W -3.25 -0.33 0.00"], "landing_from_above": ["Al 0.00 -0.01 0.00", "W 3.02 -0.18 0.00", "Se 4.79 -0.92 1.65", "Se 4.79 -0.92 -1.65", "Se -3.02 1.74 1.66", "Se -3.02 1.74 -1.66", "W -1.37 2.70 0.00", "Se -1.59 4.61 1.65", "Se -1.59 4.61 -1.65", "W 1.37 2.71 0.00", "Se 3.02 1.74 1.65", "Se 3.02 1.74 -1.65", "Se 1.59 4.61 1.65", "Se 1.59 4.61 -1.65", "W -1.67 -2.54 0.00", "Se 0.00 -3.49 1.65", "Se 0.00 -3.49 -1.65", "W 1.67 -2.53 0.00", "Se 3.20 -3.69 1.65", "Se 3.20 -3.69 -1.65", "Se -3.20 -3.69 1.65", "Se -3.20 -3.69 -1.65", "Se -4.79 -0.92 1.65", "Se -4.79 -0.92 -1.64", "W -3.01 -0.17 0.00"]}, "run_times": ["relaxation with r²SCAN+rVV10 in our DFT code (3 atoms): 8 s on 8 vCPUs (AMD EPYC).", "starting structures, relaxed by the learned potential PET-MAD-S 1.6 (74 atoms): 56 s on 4 vCPUs (AMD EPYC).", "r²SCAN+rVV10 relaxations in our DFT code, with searches for lower electronic states, 22 runs (74 to 75 atoms): 579 to 1,926 s each on 16 vCPUs (AMD EPYC, Intel Xeon).", "a search for resting places and paths, by the learned potential PET-MAD-S 1.6 (75 atoms): 200 s on 8 vCPUs (AMD EPYC).", "single points in our DFT code, with searches for lower electronic states, by r²SCAN+rVV10, rev-vdW-DF2, RPBE, 3 runs (1 to 75 atoms): 148 to 3,047 s each on 16 vCPUs (AMD EPYC, Intel Xeon).", "HSE06+rVV10 single point in our DFT code, started from r²SCAN+rVV10's, with searches for lower electronic states, 3 runs (1 to 75 atoms): 21 to 120 s each on one H200.", "r²SCAN+rVV10 relaxation of the solid metal in our DFT code (1 atoms): 6 s on 8 vCPUs (AMD EPYC)."]}